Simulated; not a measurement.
{"material": "amorphous Hf₄₀Si₃₇Al₂₃ oxide", "family": "amorphous high-κ oxides", "design": {"base": "Hf", "second": "Al", "second_percent": 23, "third": "Si", "third_percent": 37, "fourth": null, "fourth_percent": 0, "nitrogen": 0}, "nominal_atomic_percent": {"Al": 7.97, "Hf": 13.86, "O": 65.34, "Si": 12.82}, "method": "One cell of this glass, which learned potentials quenched from the melt and DFT then relaxed. One cell's values scatter about the glass's. Springs kept the hot anions from pairing. So fast a quench leaves more disorder than a real glass has, and the composition may really crystallise or unmix. VASP then calculated the cells in r²SCAN+rVV10 at one k-point, without spin. A cell counts as relaxed if no force is over 0.15 eV/Å. A learned potential proposes how the ions follow a strain or a field, and directions in which it slides are pinned. That can leave one cell's modulus a fifth too high. The moduli are Voigt's averages, an upper bound. Neighbours are counted within 1.32 times the cation's usual distance to its three nearest anions, and their means are over the cations. The mean bond length averages each kind of bond's median. The formation energy is from the elements' crystals and molecules, whose runs had their own cutoff and k-meshes, with no correction. The electrons' responses are plain r²SCAN's. The spectrum is of independent electrons on a finer mesh, with the empty bands raised by HSE06's shift. Tauc's line is fitted where α is 30,000 to 200,000 per cm, and no gap is given where it ends well below the cells' lowest transitions. The index is at 633 nm, from ε∞ in a finite field, with that spectrum's dispersion.", "check_against_measurements": {"summary": "Against measurements on dense films and bulk glasses of oxides and oxynitrides, this method's mean error, and its root-mean-square error in a change, were: density 1% low and 5% (45 cases); Young's modulus 18% low and 21% (29 cases); index 1% high and 3% (34 cases); dielectric constant κ 3% low and 37% (76 cases); Tauc gap 13% low and 23% (31 cases, and 1 with no value). Over amorphous materials of all sorts, they were 1% high and 2% for 50 bond lengths, and 1% high and 13% for 53 coordination numbers. No formation energy or thermal conductivity was compared.", "properties": {"density": {"bar": "met", "least_change_taken_as_resolved": "12%"}, "Young's modulus": {"bar": "missed, with an error in a change of 21% (23% among films), against a bar of 11% and 64% for predicting no change", "least_change_taken_as_resolved": "26%"}, "refractive index": {"bar": "missed, with an error in a change of 4.1% among films, against a bar of 3.5% and 19% for predicting no change", "least_change_taken_as_resolved": "7%"}, "dielectric constant κ": {"bar": "missed, with an error in a change of 37% (45% among films), against a bar of 15% and 90% for predicting no change", "least_change_taken_as_resolved": "57%"}, "Tauc gap": {"bar": "missed, with an error in a change of 23%, against a bar of 9% and 39% for predicting no change", "least_change_taken_as_resolved": "26%"}, "mean bond length": {"bar": "missed, with an error in a change of 2.7% among films, against a bar of 2% and 22% for predicting no change", "least_change_taken_as_resolved": "4%"}, "mean coordination number": {"bar": "missed, with an error in a change of 13% (15% among films), against a bar of 10% and 69% for predicting no change", "least_change_taken_as_resolved": "17%"}}}, "atoms_in_the_cell": {"Al": 8, "Hf": 14, "O": 66, "Si": 13}, "density_g_per_cm3": 5.346, "youngs_modulus_gpa": 115.68, "mean_coordination": 4.857, "mean_bond_length_angstrom": 1.888, "formation_energy_ev_per_atom": -3.287, "static_dielectric_constant": 8.902, "refractive_index": 1.771, "tauc_gap_ev": 5.993, "bulk_modulus_gpa": 98.191, "shear_modulus_gpa": 44.368, "electronic_dielectric_constant": 3.072, "hse06_gap_between_levels_at_gamma_ev": 5.592, "failures": [], "structure_from_the_learned_potential": {"cubic_cell_side_angstrom": 10.903, "positions_angstrom": {"Al": [[7.909, 7.297, 9.867], [4.951, 10.755, 0.174], [10.627, 10.374, 2.333], [0.562, 6.994, 5.465], [4.715, 5.049, 8.0], [1.15, 8.52, 8.135], [3.759, 4.541, 4.827], [4.36, 7.793, 9.556]], "Hf": [[10.464, 0.352, 8.001], [7.424, 8.027, 4.338], [7.519, 1.364, 9.554], [8.898, 4.486, 9.211], [1.018, 5.55, 2.723], [9.796, 2.312, 1.526], [7.277, 0.707, 2.558], [3.347, 10.537, 8.706], [9.041, 5.317, 5.575], [4.913, 9.534, 3.487], [4.619, 6.535, 1.957], [3.785, 2.474, 10.405], [3.845, 7.804, 6.589], [6.239, 10.634, 6.371]], "O": [[3.903, 3.134, 5.867], [8.025, 2.759, 8.09], [4.42, 9.993, 7.113], [1.976, 3.236, 10.594], [0.5, 1.81, 8.933], [8.133, 1.41, 0.848], [0.426, 6.137, 0.965], [8.978, 1.588, 3.458], [5.567, 10.57, 1.786], [7.887, 9.218, 6.12], [3.834, 6.084, 5.641], [4.194, 2.92, 1.381], [6.387, 2.465, 2.771], [8.856, 10.073, 1.973], [0.341, 4.439, 8.839], [2.93, 5.023, 8.088], [8.134, 3.578, 5.566], [5.285, 8.591, 5.29], [4.585, 0.411, 4.517], [9.724, 7.461, 5.925], [2.981, 8.391, 8.597], [1.434, 7.422, 3.891], [2.871, 5.806, 2.205], [1.723, 8.007, 6.476], [2.342, 1.583, 3.52], [4.917, 4.186, 9.697], [3.519, 8.357, 2.431], [2.455, 0.902, 6.073], [10.563, 5.719, 4.246], [6.876, 10.204, 4.013], [8.923, 5.32, 7.531], [10.106, 3.31, 10.658], [1.574, 3.158, 6.987], [6.761, 0.107, 8.209], [9.623, 0.862, 6.238], [2.679, 9.842, 4.17], [10.697, 10.694, 4.062], [1.036, 9.284, 2.074], [1.405, 10.302, 8.401], [0.665, 7.474, 9.452], [0.063, 0.896, 1.388], [6.987, 5.792, 9.723], [2.12, 4.185, 4.146], [0.167, 2.376, 4.744], [5.946, 4.805, 1.242], [0.691, 5.6, 6.552], [4.923, 6.858, 8.108], [5.942, 7.784, 2.937], [10.318, 9.205, 7.605], [4.88, 4.601, 3.443], [8.661, 7.706, 2.812], [7.483, 8.215, 0.377], [7.432, 3.491, 10.404], [6.473, 1.676, 6.127], [10.03, 8.362, 0.525], [4.569, 6.868, 0.07], [4.827, 9.463, 9.919], [3.321, 0.491, 10.634], [5.667, 1.329, 10.426], [5.995, 4.174, 7.179], [7.422, 6.268, 5.079], [3.526, 1.778, 8.268], [8.157, 7.94, 8.319], [9.167, 0.312, 9.402], [0.481, 3.48, 2.441], [9.356, 6.246, 10.217]], "Si": [[1.317, 2.838, 3.728], [1.444, 4.666, 7.58], [6.264, 4.595, 10.529], [2.058, 8.701, 3.103], [8.674, 8.536, 1.422], [2.981, 0.53, 4.589], [10.035, 1.11, 4.705], [10.714, 7.068, 10.718], [2.928, 2.303, 6.819], [5.348, 3.561, 2.292], [8.991, 8.432, 7.058], [7.086, 3.062, 6.688], [0.611, 3.113, 9.805]]}}, "structure_relaxed_by_dft": {"cubic_cell_side_angstrom": 10.871, "positions_angstrom": {"Al": [[7.864, 7.272, 9.834], [4.918, 10.716, 0.192], [10.608, 10.36, 2.301], [0.557, 6.986, 5.427], [4.721, 5.031, 8.0], [1.143, 8.502, 8.101], [3.748, 4.542, 4.817], [4.344, 7.751, 9.534]], "Hf": [[10.444, 0.351, 7.989], [7.412, 7.998, 4.342], [7.491, 1.342, 9.532], [8.873, 4.468, 9.178], [1.018, 5.528, 2.703], [9.734, 2.323, 1.521], [7.255, 0.689, 2.564], [3.338, 10.504, 8.701], [9.022, 5.292, 5.554], [4.897, 9.494, 3.481], [4.629, 6.5, 1.961], [3.767, 2.459, 10.393], [3.83, 7.802, 6.575], [6.204, 10.588, 6.34]], "O": [[3.887, 3.125, 5.844], [7.999, 2.742, 8.071], [4.377, 9.96, 7.086], [1.973, 3.259, 10.582], [0.496, 1.826, 8.909], [8.087, 1.381, 0.844], [0.427, 6.096, 0.935], [8.959, 1.586, 3.449], [5.547, 10.545, 1.797], [7.865, 9.202, 6.105], [3.792, 6.106, 5.583], [4.199, 2.917, 1.394], [6.404, 2.472, 2.787], [8.836, 10.046, 1.974], [0.342, 4.452, 8.817], [2.936, 5.022, 8.051], [8.134, 3.543, 5.544], [5.302, 8.575, 5.29], [4.58, 0.407, 4.521], [9.68, 7.447, 5.884], [2.967, 8.352, 8.573], [1.409, 7.409, 3.852], [2.871, 5.801, 2.207], [1.707, 8.01, 6.438], [2.331, 1.569, 3.498], [4.901, 4.153, 9.678], [3.522, 8.323, 2.414], [2.431, 0.898, 6.061], [10.529, 5.693, 4.217], [6.862, 10.158, 4.011], [8.9, 5.315, 7.505], [10.07, 3.313, 10.63], [1.559, 3.163, 6.967], [6.717, 0.092, 8.186], [9.588, 0.85, 6.226], [2.682, 9.808, 4.148], [10.681, 10.662, 4.037], [1.064, 9.29, 2.028], [1.402, 10.275, 8.389], [0.655, 7.439, 9.397], [0.056, 0.923, 1.365], [6.959, 5.764, 9.686], [2.12, 4.175, 4.125], [0.176, 2.37, 4.747], [5.958, 4.792, 1.254], [0.681, 5.604, 6.523], [4.919, 6.837, 8.079], [5.932, 7.756, 2.937], [10.295, 9.176, 7.578], [4.879, 4.608, 3.446], [8.648, 7.671, 2.801], [7.456, 8.204, 0.374], [7.417, 3.466, 10.392], [6.446, 1.661, 6.098], [10.013, 8.343, 0.519], [4.575, 6.805, 0.061], [4.794, 9.42, 9.909], [3.289, 0.483, 10.633], [5.628, 1.312, 10.388], [5.981, 4.155, 7.161], [7.39, 6.222, 5.052], [3.503, 1.772, 8.26], [8.126, 7.914, 8.29], [9.143, 0.292, 9.385], [0.458, 3.463, 2.433], [9.31, 6.228, 10.191]], "Si": [[1.311, 2.831, 3.712], [1.441, 4.676, 7.553], [6.247, 4.573, 10.506], [2.058, 8.679, 3.071], [8.656, 8.51, 1.417], [2.972, 0.531, 4.58], [10.01, 1.105, 4.694], [10.677, 7.04, 10.671], [2.912, 2.3, 6.808], [5.355, 3.556, 2.306], [8.965, 8.411, 7.036], [7.068, 3.04, 6.661], [0.611, 3.127, 9.788]]}}, "run_times": ["melt and quench on the learned potential PET-MAD-S 1.6 (with VASP's single points, to correct its pressure), 6 runs (101 atoms): 5,868 to 7,641 s each on 4 vCPUs (AMD EPYC).", "r²SCAN+rVV10 relaxation in VASP, 6 runs (101 atoms): 303 to 621 s each on 16 vCPUs (AMD EPYC, Intel Xeon).", "r²SCAN response to a field in VASP, 4 runs (101 atoms): 960 to 1,529 s each on 16 vCPUs (AMD EPYC).", "r²SCAN+rVV10 force constants in VASP, 4 runs (101 atoms): 425 to 1,202 s each on 16 vCPUs (AMD EPYC, Intel Xeon).", "r²SCAN+rVV10 elastic constants in VASP, 6 runs (101 atoms): 763 to 1,156 s each on 16 vCPUs (AMD EPYC, Intel Xeon).", "HSE06 levels in VASP, 4 runs (101 atoms): 136 to 212 s each on 16 vCPUs (AMD EPYC, Intel Xeon).", "r²SCAN optical spectrum in VASP, 4 runs (101 atoms): 438 to 664 s each on 16 vCPUs (AMD EPYC)."]}